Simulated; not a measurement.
{"formula": "Na2LiAgI4", "space_group": "Pmn2_1", "property": "Bader charges", "method": {"name": "r²SCAN+rVV10, with Bader's analysis of the density", "program": "our DFT code", "known_error": "In our tests on over 100 crystals, our DFT code's and VASP's mean charges of an element differed by 0.01 e in the median, and by about 0.3 e at most, in perchlorates, where our DFT code's match a calculation with all the electrons."}, "notes": ["A Bader charge is not an oxidation state: in a salt it's usually smaller, and in an alloy it also counts how the atoms share the space.", "Our own script averages the atoms' charges, and gives any maximum of the density on a bond between two like atoms of a non-metal or metalloid to those atoms.", "The values leave out spin–orbit coupling.", "The remaining notes are on the crystal's structure and ground state.", "r²SCAN+rVV10 puts Cu's and Ag's filled d levels too high, so such a compound's gap is typically 1 to 2 eV too narrow, and can close.", "With spin–orbit coupling a gap in r²SCAN+rVV10 is usually too narrow, so it needn't be nearer the real one than the gap without."], "structure": {"cell": {"a": 9.369, "b": 8.381, "c": 7.719}, "sites": [["Na", "4b", 0.2501, 0.1788, 0], ["Li", "2a", 0, 0.3328, 0.4938], ["Ag", "2a", 0, 0.6675, 0.9933], ["I", "2a", 0, 0.3563, 0.8483], ["I", "2a", 0, 0.6352, 0.3605], ["I", "4b", 0.2451, 0.1713, 0.394]], "relaxed_in": "r²SCAN+rVV10", "starting_structure": "a calculated one from the Alexandria database"}, "values": {"mean_charges_e": {"Na": 0.86, "Li": 0.89, "Ag": 0.35, "I": -0.74}, "mean_basin_volumes_Å3": {"Na": 11.1, "Li": 4.1, "Ag": 25.7, "I": 59.6}}, "ground_state": {"method": "r²SCAN+rVV10", "program": "our DFT code", "energy_above_hull_meV_per_atom": 71, "magnetic_order": "none"}, "notes_on_the_results": {"notes": ["The basins leave out 4% of the cell, where the density is under 0.001 electrons per bohr³."]}, "run_times": {"this_property": ["Our DFT code, r²SCAN+rVV10 single point with Bader charges (16 atoms, 72 k-points): 25 s on 16 vCPUs (Intel Xeon)."]}}